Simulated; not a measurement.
{"formula": "MgBeTe2", "space_group": "Pmn2_1", "property": "dielectric response", "method": {"name": "r²SCAN perturbation theory for the field, and r²SCAN+rVV10 finite displacements for the vibrations, at 0 K", "program": "dft", "known_error": "In our tests against measurements, in r²SCAN, electronic permittivities of main-group and closed-shell compounds were typically 4% too high (65 crystals), and static ones under 20 were 4% off (85, mostly measured at room temperature)."}, "notes": ["The indices and the reflectance, at normal incidence, hold well below the gap and above the vibrations, and the polarisability is by Clausius and Mossotti's relation. A single permittivity is a mean over directions, and the single index and the reflectance follow from the mean electronic permittivity. The principal indices are listed lowest first, and the birefringence is their spread.", "Tensors have x along a and y in the plane of a and b, and a Born tensor is that of the atom at its site's listed position, with a row for each direction of the field. An element's sites are numbered in the structure's order.", "The listed frequencies are harmonic, at Γ and transverse, with each degenerate set given once. Stability away from Γ wasn't calculated.", "The static permittivity is for a cell that keeps its shape, so it leaves out any part from a piezoelectric strain.", "The values leave out spin–orbit coupling.", "The remaining notes are on the crystal's structure and ground state.", "The gap in r²SCAN+rVV10 is typically 20 to 30% too narrow, by our tests.", "With spin–orbit coupling a gap in r²SCAN+rVV10 is usually too narrow, so it needn't be nearer the real one than the gap without."], "structure": {"cell": {"a": 4.21, "b": 8.663, "c": 6.021}, "sites": [["Mg", "2a", 0, 0.1397, 0], ["Be", "2a", 0, 0.6099, 0.0027], ["Te", "2a", 0, 0.3987, 0.2755], ["Te", "2a", 0, 0.8535, 0.2079]], "relaxed_in": "r²SCAN+rVV10", "starting_structure": "a calculated one from the Alexandria database"}, "values": {"static_permittivity": 8.05, "electronic_permittivity": 5.95, "ionic_permittivity": 2.09, "refractive_index": 2.44, "principal_refractive_indices": [2.432, 2.438, 2.449], "birefringence": 0.017, "reflectance_below_the_gap": 0.175, "electronic_polarisability_Å3_per_formula_unit": 16.3, "static_permittivity_tensor": [[8.17, 0, 0], [0, 8.12, 0], [0, 0, 7.85]], "electronic_permittivity_tensor": [[5.94, 0, 0], [0, 6.0, 0], [0, 0, 5.92]], "born_charges_e": [{"site": "Mg", "mean": 1.91, "tensor": [[1.76, 0, 0], [0, 2.03, -0.1], [0, 0.04, 1.95]]}, {"site": "Be", "mean": 1.62, "tensor": [[1.73, 0, 0], [0, 1.59, 0.07], [0, 0, 1.53]]}, {"site": "Te1", "mean": -1.67, "tensor": [[-1.85, 0, 0], [0, -1.5, 0.11], [0, -0.01, -1.65]]}, {"site": "Te2", "mean": -1.87, "tensor": [[-1.65, 0, 0], [0, -2.13, -0.15], [0, -0.09, -1.83]]}], "infrared_active_frequencies_cm-1": [59, 67, 89, 101, 121, 123, 142, 248, 250, 262, 268, 279, 382, 413, 430, 435, 474], "permittivity_that_each_adds": [0.04, 0.0, 0.02, 0.0, 0.01, 0.0, 0.0, 0.32, 0.06, 0.39, 0.34, 0.06, 0.38, 0.15, 0.23, 0.08, 0.0], "other_optical_frequencies_cm-1": [48, 86, 246, 349], "highest_polar_longitudinal_frequency_cm-1": 475}, "ground_state": {"method": "r²SCAN+rVV10", "program": "dft", "energy_above_hull_meV_per_atom": 49, "magnetic_order": "none"}, "notes_on_the_results": {"notes": ["Of the 2.09 that the ions add to the mean permittivity, 0.39 comes from the vibration at 262 cm⁻¹ (kinetic energy 87% Mg and 12% Te), 0.38 from that at 382 cm⁻¹ (94% Be) and 0.34 from that at 268 cm⁻¹ (86% Mg and 13% Te). The lowest vibration that adds 0.1 or more is at 248 cm⁻¹ (84% Mg and 16% Te), and adds 0.32. The polar vibrations' mean frequency, weighted by what each adds and taken over inverse squares, is 299 cm⁻¹. That leaves out those under 248 cm⁻¹, which together add only 0.07.", "The lowest optical vibration's kinetic energy is 84% Te and 16% Mg, and the highest one's 98% Be."]}, "run_times": {"this_property": ["r²SCAN+rVV10 finite-difference Γ-point phonons with their ground state (8 atoms, 80 k-points): 45 s on 16 vCPUs (AMD EPYC).", "r²SCAN DFPT permittivity and Born charges with their ground state (8 atoms, 80 k-points, further k-points of its own for the field's response): 32 s on 16 vCPUs (AMD EPYC).", "Together these used 21 vCPU-minutes."]}}